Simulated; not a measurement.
{"fragment": "Ru(cyclo[C(CHCH3)CHCHCHCH])(EtCp)", "formula": "RuC14H17", "abbreviations": {"EtCp": "ethylcyclopentadienyl, C7H9"}, "face": "Ru(10-11)", "about": "Part of a network of reactions for the thermal atomic layer deposition of Ru on itself. The slab was cut from the crystal at rev-vdW-DF2's lattice (a = 2.711, c = 4.276 Å), and is 6.5 Å thick, with its lowest 50% of atoms held. In rev-vdW-DF2 its surface energy is 10% above that of the lowest face that was tried, (0001). In rev-vdW-DF2's tests of this slab with Cl, CO and an adatom, a finer k-mesh than the energies' moved an energy of adsorption by up to 0.02 eV (1.0%), a wider cell (where the site was the same) by 0.008 eV (0.4%), and more held layers by 0.09 eV (4.8%), where the percentages are of those energies' mean size.", "method": "Plane-wave PAW DFT. rev-vdW-DF2 made the structures and vibrations, from starts that learned potentials proposed, and r²SCAN+rVV10, optB88-vdW and RPBE are single points on those structures. optB88-vdW is close kin to rev-vdW-DF2, so their agreement shows little, and RPBE has no dispersion, so it binds large fragments too weakly. A star marks what is adsorbed. Each fragment is alone in its cell on a clean face, where a film that grows is crowded and rough. Energies are electronic, with no zero-point energy unless they say so. The slab is Ru96, with its lowest 48 atoms held, in a cell of 1.59 nm² by 25 Å, with a dipole correction. Its k-mesh is 2×2 shifted for structures and 2×2 shifted for energies, which are extrapolated from a Gaussian smearing of 0.2 eV. Each energy had a search for lower electronic states. rev-vdW-DF2's also tested for a magnet, and the other methods have spin only where it found one. Free molecules and solids were relaxed in rev-vdW-DF2 too, in cells and meshes of their own, and each method has one cutoff for them and the slab. Atoms count as bonded within 1.22 times the sum of their covalent radii plus 0.1 Å, and hollows of different stacking aren't told apart. Wavenumbers are with the slab held still, so by the reduced mass the stretch of a bond to one of its atoms is too low, by up to about half where that atom is much the lighter.", "search": "The learned potential PET-MAD relaxed 112 starts, which were made by docking it at random sites. It then tried 96 changes to the lowest. Another learned potential relaxed 144 more starts. DFT relaxed 4 of the proposed structures.", "known_errors": ["Against 9 binding energies of H, O and small molecules on Ru, Rh and Ir, derived from measurements, the mean absolute error was 0.33 eV (29% of the mean size) in rev-vdW-DF2, 0.49 (43%) in r²SCAN+rVV10, 0.33 (29%) in optB88-vdW and 0.29 (25%) in RPBE. In rev-vdW-DF2, all of them were too strong. RPBE's error is mostly that of NH₃ and two alkanes, which it binds too weakly or not at all. In rev-vdW-DF2, 7 differences between them of over 0.2 eV (0.61 on average) were 25% off, and 100% had the right sign. So rev-vdW-DF2 missed our pass mark (0.2 eV and 25%, with differences under 50% off and 85% right in sign). Trends between faces are barely tested. No measured case had a halogen, a precursor or a large ligand, or was on Mo or a compound.", "In all 26 whole reactions that were checked against tabulated enthalpies (of metal halides, carbonyls and RuO₄), all four methods put the way from the gaseous precursor to the film too far uphill, by a mean 1.6 to 1.9 eV a molecule (47% to 57% of the mean size). Their spread doesn't show this error, and how it's shared among the steps is unknown.", "A random 75 early fragments were searched again, about three times as hard and from another seed. In rev-vdW-DF2 that found a state over 0.1 eV lower (3% of a mean formation energy) in 6 of them, by at most 0.8 eV. The larger ones among them had had about 50 to 65 starts on PET-MAD, where later ones have 112."], "first_starts_that_became_something_else_on_PET-MAD": {"Ru(cyclo[C(CHCH3)CCHCHCH])(EtCp)* + H*": 3, "Ru(cyclo[C(CH2CH3)CHCCHCH])(cyclo[C(CHCH3)CHCHCHCH])* + H*": 2, "Ru([CH3][CH]1[C]23[CH][CH][CH]12[CH]3)(EtCp)*": 1, "Ru(cyclo[C(CH2CH3)CCHCHCH])(cyclo[C(CHCH3)CHCHCHCH])* + H*": 1, "others": 3}, "formation_energy_eV": {"reaction": "Ru(solid) + 14 CH4(g) → Ru(cyclo[C(CHCH3)CHCHCHCH])(EtCp)* + 19.5 H2(g)", "rev-vdW-DF2": 10.18, "r²SCAN+rVV10": 11.37, "optB88-vdW": 10.35, "RPBE": 15.49, "range": "5.31 eV, 45% of their mean size (1.19 eV without RPBE)", "signs": "agree"}, "in_rev-vdW-DF2": {"bonded": "Ru to 5 Ru; C to 1 Ru (×7); C to 2 Ru", "bonds_to_the_slab_Å": {"Ru1–Ru(s)": [2.31, 2.46, 2.81, 2.93, 3.07], "C9–Ru(s)": [2.22], "C12–Ru(s)": [2.21], "C14–Ru(s)": [2.22, 2.42], "C16–Ru(s)": [2.18], "C25–Ru(s)": [2.17], "C27–Ru(s)": [2.23], "C29–Ru(s)": [2.26], "C31–Ru(s)": [2.16]}, "own_bonds_Å": {"C2–C6": 1.52, "C6–C9": 1.52, "Ru1–C10": 2.21, "C9–C10": 1.52, "C10–C12": 1.47, "C12–C14": 1.46, "C9–C16": 1.47, "C14–C16": 1.49, "Ru1–C22": 2.13, "C18–C22": 1.51, "Ru1–C24": 2.51, "C22–C24": 1.44, "C24–C25": 1.47, "C25–C27": 1.48, "C27–C29": 1.44, "C24–C31": 1.47, "C29–C31": 1.47}, "bader_charge_e": -0.77, "bader_charges_e": {"Ru1": 0.29, "C2": 0.02, "C6": 0.07, "C9": -0.1, "C10": -0.13, "C12": -0.13, "C14": -0.19, "C16": -0.18, "C18": 0.02, "C22": -0.12, "C24": -0.1, "C25": -0.14, "C27": -0.13, "C29": -0.13, "C31": -0.13}, "work_function_eV": {"clean": 5.2, "with_it": 4.04}, "d_band_centre_of_the_bonded_atoms_when_clean_eV": -1.38, "largest_move_of_a_slab_atom_Å": 0.22, "wavenumbers_cm-1": "69 80 83 97 108 119 133 141 159 172 179 190 225 233 254 299 306 330 333 342 380 385 430 443 467 532 564 568 599 619 638 724 734 736 739 764 774 775 788 799 834 868 871 875 912 933 940 948 951 959 966 1000 1007 1011 1029 1041 1044 1095 1140 1150 1192 1194 1231 1241 1247 1276 1285 1303 1305 1307 1324 1332 1356 1392 1401 1415 1432 1433 1444 2674 2714 2868 2904 2918 2923 2958 2962 2970 2992 3004 3010 3037 3042 3064 3081 3094", "poses_and_their_eV_above_it_on_the_structures_mesh": [["Ru to 5 Ru; C to 1 Ru (×7); C to 2 Ru", 0.0], ["Ru to 4 Ru; C to 1 Ru (×10)", 0.01], ["Ru to 5 Ru; C to 1 Ru (×8)", 0.38], ["Ru to 5 Ru; C to 1 Ru (×6); C to 2 Ru", 0.41]], "structure_Å": "Ru1 0.00 0.00 1.50; C2 -0.94 -5.30 2.98; H3 -0.01 -5.88 2.85; H4 -1.61 -5.47 2.09; H5 -1.50 -5.72 3.82; C6 -0.67 -3.81 3.18; H7 -0.34 -3.67 4.23; H8 -1.62 -3.25 3.09; C9 0.37 -3.15 2.30; C10 0.72 -1.73 2.68; H11 0.43 -1.47 3.71; C12 2.13 -1.53 2.30; H13 2.76 -0.77 2.76; C14 2.65 -2.76 1.72; H15 3.73 -3.02 1.90; C16 1.59 -3.80 1.83; H17 1.87 -4.83 2.14; C18 0.28 1.40 4.05; H19 0.91 2.01 3.39; H20 0.92 0.65 4.53; H21 -0.10 2.07 4.85; C22 -0.86 0.74 3.30; H23 -1.37 -0.08 3.83; C24 -1.73 1.53 2.48; C25 -1.56 2.96 2.15; H26 -0.83 3.56 2.70; C27 -2.92 3.49 1.92; H28 -3.20 4.51 2.20; C29 -3.85 2.39 1.92; H30 -4.91 2.50 2.18; C31 -3.10 1.15 2.15; H32 -3.57 0.31 2.68; Ru(s) 1.26 1.11 -0.29; Ru(s) -0.67 -1.20 -0.36; Ru(s) -0.77 2.66 0.16; Ru(s) -2.56 0.47 0.17; Ru(s) 2.00 -1.40 0.09; Ru(s) 0.25 -3.58 0.12; Ru(s) 4.04 -3.16 -0.22; Ru(s) -3.44 3.05 -0.20"}, "notes_on_the_results": {"doubts": ["It has a ring that lies on the slab, and holds its Ru by only one carbon, so it's well on the way to splitting."]}, "run_times": ["a search for a fragment's poses with the learned potential PET-MAD (128 atoms): 1,482 s on 16 vCPUs (AMD EPYC).", "relaxations with a learned potential, and not DFT (128 atoms): 37 s on one shared H100.", "rev-vdW-DF2 relaxation of a slab, 5 runs (96 to 128 atoms): 107 to 981 s each on 16 vCPUs (AMD EPYC, Intel Xeon).", "rev-vdW-DF2 single point on a slab, with a search for lower electronic states, 4 runs (96 to 128 atoms): 45 to 1,855 s each on 16 vCPUs (AMD EPYC, Intel Xeon).", "r²SCAN+rVV10 single point on a slab, with a search for lower electronic states, 2 runs (96 to 128 atoms): 422 to 591 s each on 16 vCPUs (Intel Xeon).", "optB88-vdW single point on a slab, with a search for lower electronic states, 2 runs (96 to 128 atoms): 58 to 126 s each on 16 vCPUs (AMD EPYC, Intel Xeon).", "RPBE single point on a slab, with a search for lower electronic states, 2 runs (96 to 128 atoms): 39 to 59 s each on 16 vCPUs (AMD EPYC, Intel Xeon).", "rev-vdW-DF2 force constants of an adsorbate by finite differences in the DFT code, 6 runs (128 atoms): 1,255 to 4,190 s each on 16 vCPUs (AMD EPYC, Intel Xeon)."]}